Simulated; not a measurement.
{"material": "amorphous SiO₂/largely crystalline HfO₂ with an oxide layer of 50% Be and 50% Ho, at 10.9×10¹⁴ cations/cm²", "family": "thinner and thicker dipole layers between amorphous silica and largely crystalline hafnia", "design": {"dopant": "Ho", "codopant": "Be", "share": 50, "cations": 12}, "added_cations_1e14_per_cm2": {"Be": 5.44, "Ho": 5.44}, "method": "Learned potentials made this structure. NEP89 quenched the two films, and PET-MAD relaxed them, and then, with every mass set to 25 u, melted the middle of the stack at 5000 K, held it at 3200 K for 4.5 ps, cooled it to 1400 K in 9 ps and then to 100 K, and relaxed it. r²SCAN in our DFT code at 500 eV (PAW, Γ point, dipole correction) then relaxed it for up to 12 steps, towards 0.12 eV/Å. Atoms tagged 0 stayed where the potentials put them, and those tagged 2 moved as one body. The undoped stacks' and crystalline oxides' values were calculated beforehand in our DFT code, with the same PAW files. A threshold shift is the vacuum step of a blank, which is the same stack with a layer of HfO₂, less this stack's. The learned potential is poor for open 4f shells, so it melted Y in place of Ho, and only the DFT relaxation tells the two apart. There Ho is trivalent, with its 4f electrons held in the core, so their levels are left out of the gap. The blank's layer has as many cations as this one. What HSE06 adds to the blank is taken from a blank with eight. No cell was tested for whether bonds still join the silica to the hafnia.", "check_against_measurements": "At this dose the method failed its check. With La, Al and Y, mean shifts from the blank were 0.37 V off, where predicting no shift gives 0.29, though the three came out in the measured order. From the stack with no layer, which wasn't the check's zero, they were 0.20 V off. The measured values were interpolated or scaled from other doses, and the other elements and quantities are unchecked at this one. No measured shift was compared for Be. No measured shift was compared for Ho.", "limits": "There is no silicon channel, gate metal or fixed charge, and the layer was put at the interface by hand. The potentials have no explicit long-range electrostatics. PET-MAD's energies favour large dipoles more than r²SCAN's do, so it probably exaggerates differences between layers. The slab's free faces can set its gap. The melt's height is fixed by an assumed volume for each oxide, which the added thickness mostly repeats.", "note": "This is one small glass. Its step scatters from glass to glass by 0.6 to 1.2 V, depending on the layer, so only the mean of many is a prediction. A state's shares are as our DFT code divides it among the atoms, and another division would give other shares.", "caution": "Some of these results are doubtful; see the notes after them.", "zero_of_the_shifts": "The blank only adds HfO₂ to HfO₂, which should shift nothing, yet its vacuum step lies 0.41 ± 0.05 V from that of the stack with no layer, for an unknown cause. So the zero of these shifts is unsure by about that much, and those from the blank were mostly more negative than the measured ones. This layer's mean shift is negative from the blank and positive from the stack with no layer, so the calculation doesn't show which way it moves a threshold.", "threshold_shift_of_all_cells_V": {"mean": -0.375, "standard_error": 0.075, "cells": 128, "mean_from_the_stack_with_no_layer": 0.035}, "r2SCAN": {"vacuum_step_hafnia_less_silica_eV": -1.103, "slab_gap_eV": 4.567, "highest_filled_state_shares": {"O": 0.95, "Si": 0.0, "Hf": 0.05, "Be": 0.0, "Ho": 0.0}, "lowest_empty_state_shares": {"O": 0.44, "Si": 0.01, "Hf": 0.51, "Be": 0.01, "Ho": 0.03}, "threshold_shift_V": -1.688, "largest_force_left_eV_per_angstrom": 0.046, "dopants": {"Be": {"effective_coordination_number": 3.09, "oxygen_bond_angstrom": 1.586, "share_of_its_oxygens_on_Si": 0.31, "share_of_its_oxygens_on_Hf": 0.5}, "Ho": {"effective_coordination_number": 4.99, "oxygen_bond_angstrom": 2.238, "share_of_its_oxygens_on_Si": 0.3, "share_of_its_oxygens_on_Hf": 0.55}}, "Si_O_Si_bridges": 43, "oxygens_on_one_Si": 10, "O_O_bonds": 0}, "structure_from_the_learned_potentials": {"cell_angstrom": [10.5, 10.5, 29.0], "elements": "O O O O O O Si O O O O Si O Si O O O O O O Si Si O O O Si O O Si Si O O Si O O O Si Si O O O Si O Si O Si O O O O O Si Si Si O O Si Si O Si O Si O Si O O O Si O O O Si O Hf Hf O O Hf O Hf Hf O O Hf O O Hf O O O O O Hf Hf Hf O O O O O O Hf O Hf O O O Hf O Hf O Hf Hf Hf O O Hf O O O O O O Hf O O O O O O O O Hf O O O Hf Hf O O Hf Hf O O O O Be Ho O O O Be Ho O Be Be Ho Ho O Be O O Ho Ho O O O O O Be O", "tags": "011100101001001010101011100101000010110010110100011001110010010011011101122211221122222221111111222122221222111221111121211112221121122121222111111111111111111111111111111", "positions_angstrom": [[5.513, 0.102, 5.357], [9.683, 0.826, 9.754], [9.545, 6.759, 12.144], [5.882, 6.785, 10.404], [1.048, 9.253, 6.12], [4.401, 6.578, 8.245], [4.319, 3.151, 9.392], [0.268, 1.223, 5.315], [6.292, 2.147, 11.901], [9.171, 1.807, 7.302], [7.974, 6.078, 5.187], [2.866, 2.34, 13.527], [6.774, 4.021, 6.166], [9.333, 6.546, 7.929], [8.145, 0.304, 11.901], [2.059, 8.61, 8.434], [9.542, 8.969, 10.728], [5.366, 3.629, 8.247], [9.53, 6.633, 9.526], [2.837, 3.448, 8.807], [5.081, 7.633, 9.244], [8.251, 4.642, 5.966], [4.757, 3.996, 10.647], [5.996, 4.832, 12.553], [2.82, 3.789, 12.858], [6.03, 10.327, 8.371], [4.247, 4.987, 6.203], [6.473, 0.278, 9.854], [10.263, 1.562, 8.454], [2.352, 8.641, 9.997], [8.074, 7.434, 7.374], [4.642, 2.486, 5.948], [9.298, 1.867, 5.682], [9.106, 3.44, 5.244], [0.163, 0.389, 12.28], [2.879, 0.58, 5.856], [6.591, 0.639, 11.452], [2.39, 5.2, 12.143], [4.71, 0.629, 7.83], [7.489, 8.835, 5.261], [1.456, 1.766, 14.135], [4.408, 0.924, 6.24], [1.263, 7.687, 10.755], [2.851, 1.103, 10.891], [7.22, 0.104, 7.317], [5.468, 8.906, 13.403], [5.75, 8.758, 8.134], [9.016, 5.047, 7.355], [2.831, 7.26, 6.3], [4.102, 1.612, 10.022], [2.241, 10.139, 10.603], [1.318, 0.357, 6.236], [1.547, 7.996, 7.026], [1.536, 3.466, 9.79], [1.669, 2.19, 10.794], [1.575, 4.783, 10.755], [7.268, 7.373, 5.941], [4.265, 6.544, 6.623], [5.726, 10.017, 12.241], [5.257, 3.793, 6.635], [1.049, 0.831, 7.773], [5.341, 6.195, 11.874], [5.643, 7.14, 5.981], [7.098, 10.354, 5.705], [3.212, 1.085, 12.487], [3.93, 8.343, 10.152], [0.276, 7.023, 7.309], [9.568, 0.02, 11.147], [5.822, 7.351, 12.95], [0.224, 3.089, 8.932], [8.124, 0.929, 5.044], [10.105, 7.458, 10.803], [2.013, 1.823, 19.889], [0.437, 1.928, 23.526], [0.437, 7.183, 23.524], [5.69, 3.081, 23.947], [2.077, 2.398, 17.039], [5.786, 3.521, 18.436], [9.191, 8.333, 23.949], [9.188, 9.768, 22.42], [0.514, 0.328, 19.81], [3.96, 8.977, 13.89], [2.182, 8.331, 23.95], [7.437, 7.184, 23.529], [7.436, 0.679, 21.939], [3.936, 0.679, 21.937], [2.187, 4.517, 22.427], [5.688, 8.332, 23.957], [9.188, 5.89, 23.898], [3.946, 4.772, 18.235], [5.592, 10.266, 20.337], [2.245, 7.23, 19.363], [10.33, 6.735, 13.975], [2.334, 8.548, 17.606], [7.401, 0.31, 19.722], [9.177, 10.074, 20.31], [7.44, 3.405, 22.133], [3.937, 5.93, 21.942], [0.44, 5.922, 21.945], [2.16, 10.034, 15.985], [0.439, 3.396, 22.135], [3.936, 7.181, 23.529], [5.684, 0.641, 23.894], [2.186, 9.766, 22.419], [3.67, 10.064, 18.107], [0.437, 8.646, 22.126], [2.19, 5.888, 23.899], [5.689, 4.521, 22.423], [4.953, 5.652, 15.685], [3.756, 0.53, 19.865], [7.773, 4.984, 15.11], [5.687, 9.769, 22.425], [9.191, 4.519, 22.426], [7.491, 6.125, 19.746], [7.47, 4.678, 18.267], [9.179, 4.731, 20.26], [2.341, 3.435, 18.749], [5.812, 7.309, 19.846], [2.185, 3.078, 23.955], [7.328, 2.208, 19.068], [3.938, 3.404, 22.138], [0.623, 9.52, 18.285], [2.272, 4.842, 20.312], [4.03, 6.223, 19.715], [2.37, 6.748, 16.461], [9.186, 0.638, 23.893], [3.938, 8.652, 22.14], [0.436, 0.672, 21.941], [10.059, 1.681, 18.662], [5.677, 4.726, 20.238], [7.436, 5.931, 21.945], [9.514, 1.246, 14.496], [9.063, 8.358, 17.611], [9.188, 3.08, 23.952], [5.685, 5.89, 23.897], [4.446, 7.457, 17.758], [7.438, 1.935, 23.522], [0.466, 6.156, 19.651], [7.436, 8.653, 22.138], [2.186, 0.636, 23.891], [3.936, 1.931, 23.523], [9.117, 3.445, 18.579], [2.224, 9.818, 20.372], [9.317, 3.273, 16.62], [8.869, 7.69, 15.57], [10.459, 5.427, 15.545], [0.9, 6.148, 16.588], [5.811, 3.912, 14.787], [1.463, 5.991, 13.18], [4.27, 2.177, 18.798], [9.194, 10.096, 16.585], [5.78, 3.559, 11.647], [3.817, 1.245, 16.576], [6.566, 9.076, 14.606], [0.075, 1.373, 13.463], [3.918, 6.324, 16.674], [2.05, 9.808, 13.832], [6.788, 6.908, 15.569], [9.173, 7.269, 19.624], [6.054, 8.044, 18.403], [3.713, 6.102, 11.891], [0.199, 7.026, 17.67], [8.728, 9.725, 14.519], [0.094, 1.358, 16.416], [5.675, 2.749, 16.621], [7.273, 7.146, 17.711], [0.249, 8.64, 14.002], [7.144, 9.409, 18.374], [0.541, 4.47, 18.457], [9.131, 4.55, 15.745], [4.053, 2.31, 14.596]]}, "structure_after_r2SCAN": {"cell_angstrom": [10.5, 10.5, 29.0], "elements": "O O O O O O Si O O O O Si O Si O O O O O O Si Si O O O Si O O Si Si O O Si O O O Si Si O O O Si O Si O Si O O O O O Si Si Si O O Si Si O Si O Si O Si O O O Si O O O Si O Hf Hf O O Hf O Hf Hf O O Hf O O Hf O O O O O Hf Hf Hf O O O O O O Hf O Hf O O O Hf O Hf O Hf Hf Hf O O Hf O O O O O O Hf O O O O O O O O Hf O O O Hf Hf O O Hf Hf O O O O Be Ho O O O Be Ho O Be Be Ho Ho O Be O O Ho Ho O O O O O Be O", "tags": "011100101001001010101011100101000010110010110100011001110010010011011101122211221122222221111111222122221222111221111121211112221121122121222111111111111111111111111111111", "positions_angstrom": [[5.513, 0.102, 5.357], [9.655, 0.859, 9.749], [9.539, 6.838, 12.138], [5.93, 6.808, 10.368], [1.048, 9.253, 6.12], [4.401, 6.578, 8.245], [4.32, 3.153, 9.39], [0.268, 1.223, 5.315], [6.371, 2.184, 11.839], [9.171, 1.807, 7.302], [7.974, 6.078, 5.187], [2.939, 2.419, 13.484], [6.774, 4.021, 6.166], [9.333, 6.546, 7.929], [8.164, 0.282, 11.904], [2.059, 8.61, 8.434], [9.596, 9.009, 10.675], [5.366, 3.629, 8.247], [9.519, 6.645, 9.526], [2.837, 3.448, 8.807], [5.089, 7.639, 9.231], [8.251, 4.642, 5.966], [4.754, 3.989, 10.649], [6.052, 4.881, 12.495], [2.848, 3.858, 12.813], [6.03, 10.327, 8.371], [4.247, 4.987, 6.203], [6.512, 0.296, 9.829], [10.263, 1.562, 8.454], [2.364, 8.644, 9.994], [8.074, 7.434, 7.374], [4.642, 2.486, 5.948], [9.298, 1.867, 5.682], [9.106, 3.44, 5.244], [0.184, 0.446, 12.253], [2.879, 0.58, 5.856], [6.627, 0.663, 11.42], [2.421, 5.259, 12.09], [4.71, 0.629, 7.83], [7.489, 8.835, 5.261], [1.531, 1.844, 14.089], [4.408, 0.924, 6.24], [1.275, 7.68, 10.732], [2.871, 1.112, 10.88], [7.22, 0.104, 7.317], [5.533, 8.965, 13.36], [5.75, 8.758, 8.134], [9.016, 5.047, 7.355], [2.831, 7.26, 6.3], [4.116, 1.608, 10.0], [2.268, 10.138, 10.621], [1.318, 0.357, 6.236], [1.547, 7.996, 7.026], [1.539, 3.472, 9.783], [1.683, 2.192, 10.781], [1.591, 4.804, 10.724], [7.268, 7.373, 5.941], [4.265, 6.544, 6.623], [5.716, 10.061, 12.174], [5.257, 3.793, 6.635], [1.049, 0.831, 7.773], [5.384, 6.244, 11.84], [5.643, 7.14, 5.981], [7.098, 10.354, 5.705], [3.268, 1.137, 12.466], [3.94, 8.343, 10.144], [0.276, 7.023, 7.309], [9.592, 0.045, 11.136], [5.862, 7.408, 12.901], [0.228, 3.091, 8.926], [8.124, 0.929, 5.044], [10.118, 7.487, 10.781], [2.088, 2.035, 19.764], [0.523, 2.175, 23.414], [0.524, 7.43, 23.412], [5.776, 3.328, 23.836], [2.161, 2.573, 16.94], [5.883, 3.73, 18.335], [9.277, 8.579, 23.837], [9.274, 10.015, 22.308], [0.598, 0.532, 19.697], [4.045, 9.037, 13.906], [2.268, 8.577, 23.838], [7.523, 7.431, 23.417], [7.523, 0.925, 21.828], [4.023, 0.925, 21.826], [2.274, 4.764, 22.316], [5.774, 8.579, 23.845], [9.274, 6.137, 23.786], [4.039, 4.99, 18.123], [5.684, 10.497, 20.227], [2.345, 7.444, 19.275], [10.393, 6.866, 13.931], [2.446, 8.739, 17.501], [7.492, 0.518, 19.606], [9.264, 10.291, 20.201], [7.527, 3.652, 22.021], [4.024, 6.177, 21.83], [0.527, 6.168, 21.833], [2.251, 10.208, 15.905], [0.525, 3.642, 22.023], [4.023, 7.428, 23.417], [5.771, 0.887, 23.782], [2.272, 10.012, 22.307], [3.766, 10.268, 18.011], [0.524, 8.892, 22.014], [2.276, 6.135, 23.787], [5.775, 4.768, 22.311], [5.07, 5.812, 15.616], [3.842, 0.746, 19.76], [7.857, 5.129, 15.018], [5.773, 10.016, 22.313], [9.277, 4.766, 22.315], [7.586, 6.332, 19.634], [7.57, 4.878, 18.145], [9.28, 4.935, 20.142], [2.437, 3.642, 18.628], [5.914, 7.527, 19.734], [2.272, 3.324, 23.844], [7.408, 2.414, 18.959], [4.024, 3.65, 22.026], [0.729, 9.719, 18.181], [2.358, 5.048, 20.198], [4.13, 6.443, 19.604], [2.471, 6.905, 16.375], [9.272, 0.885, 23.781], [4.024, 8.899, 22.028], [0.523, 0.918, 21.829], [10.125, 1.862, 18.54], [5.769, 4.948, 20.123], [7.522, 6.178, 21.833], [9.58, 1.392, 14.426], [9.177, 8.536, 17.507], [9.274, 3.327, 23.841], [5.772, 6.137, 23.785], [4.546, 7.664, 17.642], [7.524, 2.181, 23.41], [0.562, 6.352, 19.55], [7.523, 8.899, 22.026], [2.272, 0.882, 23.779], [4.023, 2.177, 23.412], [9.206, 3.632, 18.46], [2.313, 10.045, 20.267], [9.412, 3.424, 16.511], [8.976, 7.836, 15.477], [10.552, 5.572, 15.5], [1.006, 6.298, 16.526], [5.882, 4.08, 14.722], [1.492, 6.07, 13.105], [4.351, 2.398, 18.698], [9.304, 10.249, 16.474], [5.83, 3.59, 11.609], [3.914, 1.45, 16.524], [6.699, 9.155, 14.492], [0.147, 1.472, 13.402], [4.024, 6.503, 16.585], [2.158, 9.915, 13.802], [6.905, 7.05, 15.499], [9.267, 7.473, 19.522], [6.162, 8.256, 18.293], [3.756, 6.145, 11.842], [0.308, 7.22, 17.577], [8.844, 9.86, 14.423], [0.182, 1.523, 16.315], [5.746, 2.93, 16.536], [7.371, 7.342, 17.61], [0.36, 8.76, 13.932], [7.226, 9.616, 18.264], [0.638, 4.677, 18.328], [9.224, 4.693, 15.643], [4.149, 2.421, 14.525]]}, "notes_on_the_results": {"known_limit": "Where our DFT code holds a lanthanide's 4f shell in the core, it uses pslibrary's PAW files with an added f projector. That projector was set by agreement with VASP, so a repeat in VASP isn't wholly independent. "}, "run_times": ["melt and quench of 2 cells with the learned potential PET-MAD, 64 runs (171 atoms): 2,297 to 5,352 s each on 4 vCPUs (AMD EPYC, Intel Xeon).", "r²SCAN relaxation in our DFT code, 128 runs (171 atoms): 134 to 730 s each on 16 vCPUs (AMD EPYC, Intel Xeon).", "HSE06 single point in our DFT code, 4 runs (171 atoms): 404 to 484 s each on 16 vCPUs (AMD EPYC)."]}